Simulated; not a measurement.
{"material": "Al(111) on Si₃N₄(10−10) (α-silicon nitride structure)", "family": "metal films on ceramics with which they would react", "design": {"metal": "Al(111)", "substrate": "alpha-Si3N4(10-10)"}, "interface": "Al(111) on Si₃N₄(10−10) (α-silicon nitride structure)", "metal_structure": "fcc", "model": "A clean film on a clean face, at 0 K. It is strained to a common cell with at least six of its atoms to a layer, and never to a smaller one or a multiple of that, even where the two lattices match, so it usually meets the face at many different sites. The work of adhesion is the work to part them, or twice the metal's surface energy if that is less. The contact angle follows from it by the Young–Dupré equation.", "method": "r²SCAN+rVV10 with PAW, in the DFT code. The learned potential PET-MAD searched for the face's reconstruction and the film's placing, and DFT relaxed the lowest that it found, with the ceramic's lower half held and the film's outer layers rigid. There is no dipole correction. The search had left different reconstructions on the slab's top and its underside, and the film was laid on each. The first is the top's, and the second is the underside's, copied to the top. The work is counted from the more stable interface, which is the first, to the lower of the two bare slabs and of the two free films. The structures, the distances and the work before the sides relax are that interface's. The ceramic's surface energy is that of a slab with the lower of those two reconstructions on both sides, by r²SCAN+rVV10, with its own PAW datasets and a smooth cutoff centred on 510 eV. The metal's surface energy is for the film's own strain, by r²SCAN+rVV10, with its own PAW datasets and a smooth cutoff centred on 300 eV. The crystal was strained in the plane as the film is, and its planes' spacing was relaxed. A slab of eight such planes, with one cell in the plane and so no room to reconstruct, was relaxed along its normal, and counted from that crystal. Left free, its planes had moved sideways by under 0.5 Å. With no strain that method gives 1.06 J/m², against 1.03 at 450 eV in the DFT code. Each material's crystal and the ceramic's surface energy were calculated once beforehand, and aren't among this design's timed runs. The crystals are from the DFT code.", "check_against_measurements": {"summary": "This method failed its check. On 45 pairs that would react, changes in the work of adhesion were 1.3 J/m² from those of liquid drops, mostly read at second hand, where 0.45 was allowed and predicting none gives 0.94. Under half of the large changes had the right sign. The drops' works were divided by 0.78, for temperature. A real drop lies on the products of its reaction, while this film lies on the unreacted crystal. The angle was not scored, and the height and any barrier are unchecked.", "properties": {}}, "caution": "Some of these results are doubtful; see the notes after them.", "work_of_adhesion_J_per_m2": 2.05, "work_to_part_J_per_m2": 2.05, "work_to_part_before_sides_relax_J_per_m2": 4.02, "work_to_part_by_PET_MAD_J_per_m2": null, "given_back_as_sides_relax_J_per_m2": null, "contact_angle_degrees": 30, "metal_surface_energy_J_per_m2": 1.1, "ceramic_surface_energy_mean_of_both_faces_J_per_m2": 2.9, "first_layer_above_highest_ceramic_atom_angstrom": 2.23, "first_layer_to_nearest_ceramic_atom": {"Al–Si": {"least_angstrom": 2.5, "mean_angstrom": 3.17, "film_atoms": 12, "film_atoms_near_the_least": 4, "near_means_within_angstrom": 0.35}, "Al–N": {"least_angstrom": 1.79, "mean_angstrom": 3.24, "film_atoms": 12, "film_atoms_near_the_least": 2, "near_means_within_angstrom": 0.35}}, "in_the_top_angstrom_of_a_cell_of_the_bare_face": "5 N and 3 Si, for the reconstruction under the film", "area_angstrom2": 86.9, "film_principal_strains": [0.0564, -0.0049], "angle_as_laid_between_film_shortest_in_plane_bond_and_face_shortest_repeat_degrees": 0.0, "k_mesh": [5, 2, 1], "electron_barrier_with_HSE06_edges_eV": 4.13, "ceramic_HSE06_gap_on_its_mesh_eV": 6.14, "barrier_range_over_the_middle_atoms_eV": 0.52, "barrier_definition": "The bulk's HSE06 conduction edge, lined up on the electrostatic potential at the slab's middle atoms, less the slab's r²SCAN+rVV10 Fermi level. The range is the span of those atoms' line-ups. That span is between single sites of a thin, relaxed slab, and isn't the mean's error. In 173 test designs the innermost atoms alone moved the mean by at most about 0.25 eV.", "crystals": ["Si₃N₄ is indexed in P31c, with a = 7.742 Å, c = 5.614 Å, as DFT relaxed it. It started from the Materials Project's entry mp-2245, which PET-MAD relaxed first."], "structure_relaxed_by_PET_MAD": {"cell_angstrom": [[0.0, 5.614, 0.0], [-15.484, 0.0, 0.0], [0.0, 0.0, 32.629]], "elements": ["Si", "Si", "Si", "Si", "N", "N", "N", "N", "N", "N", "N", "N", "N", "N", "Si", "Si", "Si", "Si", "Si", "Si", "Si", "Si", "N", "N", "N", "N", "N", "N", "N", "N", "N", "N", "N", "N", "Si", "Si", "Si", "Si", "Si", "Si", "Si", "Si", "N", "N", "N", "N", "N", "N", "N", "N", "N", "N", "Si", "Si", "Si", "Si", "Si", "Si", "Si", "Si", "N", "N", "N", "N", "N", "N", "N", "N", "N", "N", "Si", "Si", "Si", "Si", "Si", "Si", "Si", "Si", "N", "N", "N", "N", "N", "N", "N", "N", "N", "N", "N", "N", "Si", "Si", "Si", "Si", "Si", "Si", "Si", "Si", "N", "N", "N", "N", "N", "N", "N", "N", "N", "N", "Si", "Si", "Si", "Si", "Al", "Al", "Al", "Al", "Al", "Al", "Al", "Al", "Al", "Al", "Al", "Al", "Al", "Al", "Al", "Al", "Al", "Al", "Al", "Al", "Al", "Al", "Al", "Al", "Al", "Al", "Al", "Al", "Al", "Al", "Al", "Al", "Al", "Al", "Al", "Al", "Al", "Al", "Al", "Al", "Al", "Al", "Al", "Al", "Al", "Al", "Al", "Al"], "positions_angstrom": [[-2.397, 2.64, 6.534], [-10.139, 2.64, 6.534], [-4.316, 4.49, 6.71], [-12.058, 4.49, 6.71], [-6.486, 2.674, 5.5], [-14.228, 2.674, 5.5], [-5.366, 0.078, 5.989], [-13.108, 0.078, 5.989], [-3.924, 2.968, 5.928], [-11.666, 2.968, 5.928], [-1.309, 1.409, 6.053], [-9.051, 1.409, 6.053], [-1.311, 3.94, 6.152], [-9.053, 3.94, 6.152], [-0.106, 2.694, 6.346], [-7.848, 2.694, 6.346], [-1.415, 5.501, 6.854], [-9.157, 5.501, 6.854], [-6.213, 0.022, 7.577], [-13.955, 0.022, 7.577], [-5.227, 1.82, 6.013], [-12.969, 1.82, 6.013], [-3.04, 5.444, 7.486], [-10.782, 5.444, 7.486], [-5.354, 4.26, 8.086], [-13.096, 4.26, 8.086], [-0.1, 5.583, 8.052], [-7.843, 5.583, 8.052], [-15.394, 2.735, 8.14], [-7.652, 2.735, 8.14], [-5.274, 1.491, 8.033], [-13.016, 1.491, 8.033], [-2.644, 2.432, 8.268], [-10.386, 2.432, 8.268], [-3.626, 1.061, 8.594], [-11.368, 1.061, 8.594], [-6.079, 2.876, 8.725], [-13.822, 2.876, 8.725], [-1.23, 2.677, 9.21], [-8.972, 2.677, 9.21], [-0.337, 5.523, 9.775], [-8.079, 5.523, 9.775], [-1.194, 1.302, 10.279], [-8.936, 1.302, 10.279], [-1.208, 4.09, 10.213], [-8.95, 4.09, 10.213], [-3.872, 0.802, 10.279], [-11.614, 0.802, 10.279], [-6.017, 2.644, 10.432], [-13.76, 2.644, 10.432], [-6.566, 5.425, 10.652], [-14.308, 5.425, 10.652], [-5.442, 1.1, 10.974], [-13.184, 1.1, 10.974], [-2.522, 1.1, 11.358], [-10.264, 1.1, 11.358], [-6.393, 3.907, 11.523], [-14.135, 3.907, 11.523], [-1.584, 3.882, 11.897], [-9.325, 3.88, 11.9], [-2.733, 2.614, 12.211], [-10.476, 2.614, 12.211], [-2.206, 5.412, 12.444], [-9.947, 5.409, 12.448], [-15.488, 3.579, 12.55], [-7.745, 3.574, 12.551], [-5.081, 1.315, 12.658], [-12.825, 1.323, 12.658], [-5.119, 4.121, 12.688], [-12.866, 4.124, 12.692], [-4.208, 2.739, 13.147], [-11.945, 2.745, 13.156], [-5.185, 5.544, 13.666], [-12.93, 5.553, 13.663], [-2.238, 5.55, 14.161], [-9.982, 5.533, 14.171], [-7.539, 3.897, 14.242], [-15.278, 3.911, 14.237], [-6.731, 5.44, 14.433], [-14.476, 5.454, 14.438], [-1.441, 4.129, 14.743], [-9.184, 4.106, 14.757], [-3.845, 5.578, 14.751], [-11.595, 5.58, 14.745], [-3.925, 2.769, 14.876], [-11.664, 2.784, 14.891], [-1.421, 1.335, 14.725], [-9.161, 1.32, 14.728], [-6.76, 2.64, 15.165], [-14.506, 2.656, 15.163], [-7.544, 1.09, 15.285], [-15.289, 1.106, 15.287], [-2.259, 2.732, 15.343], [-9.995, 2.707, 15.382], [-5.263, 2.794, 16.059], [-13.012, 2.819, 16.061], [-4.092, 5.597, 16.45], [-11.846, 5.594, 16.443], [-5.124, 1.286, 16.946], [-12.85, 1.31, 16.93], [-5.225, 4.338, 16.884], [-13.006, 4.362, 16.907], [0.006, 0.582, 16.953], [-7.727, 0.534, 16.935], [-2.066, 2.593, 17.048], [-9.819, 2.485, 17.089], [-2.683, 5.509, 17.401], [-10.427, 5.397, 17.34], [-1.487, 1.103, 17.697], [-9.241, 0.961, 17.683], [-6.233, 5.66, 17.627], [-13.966, 5.736, 17.647], [-14.035, 2.959, 20.454], [-13.992, 5.783, 20.158], [-16.421, 4.375, 20.403], [-17.599, 3.977, 18.176], [-16.609, 7.179, 20.174], [-19.269, 6.302, 20.375], [-21.65, 4.924, 20.06], [-24.116, 3.566, 20.39], [-21.627, 7.79, 20.421], [-24.099, 6.408, 20.156], [-11.603, 4.222, 20.436], [-10.151, 9.45, 18.234], [-12.342, 3.044, 22.652], [-12.314, 5.94, 22.446], [-14.856, 4.513, 22.622], [-17.515, 3.108, 22.524], [-14.944, 7.28, 22.591], [-17.493, 5.918, 22.495], [-20.062, 4.663, 22.455], [-22.622, 3.296, 22.659], [-20.056, 7.522, 22.642], [-22.627, 6.073, 22.514], [-25.244, 4.742, 22.522], [-25.242, 7.517, 22.445], [-10.639, 3.198, 24.826], [-10.639, 6.005, 24.826], [-13.22, 4.602, 24.826], [-15.8, 3.198, 24.826], [-13.22, 7.409, 24.826], [-15.8, 6.005, 24.826], [-18.381, 4.602, 24.826], [-20.962, 3.198, 24.826], [-18.381, 7.409, 24.826], [-20.962, 6.005, 24.826], [-23.542, 4.602, 24.826], [-23.542, 7.409, 24.826], [-14.08, 3.198, 27.129], [-14.08, 6.005, 27.129], [-16.661, 4.602, 27.129], [-19.241, 3.198, 27.129], [-16.661, 7.409, 27.129], [-19.241, 6.005, 27.129], [-21.822, 4.602, 27.129], [-24.403, 3.198, 27.129], [-21.822, 7.409, 27.129], [-24.403, 6.005, 27.129], [-11.499, 4.602, 27.129], [-11.499, 7.409, 27.129]]}, "structure_relaxed_by_DFT": {"cell_angstrom": [[0.0, 5.614, 0.0], [-15.484, 0.0, 0.0], [0.0, 0.0, 32.629]], "elements": ["Si", "Si", "Si", "Si", "N", "N", "N", "N", "N", "N", "N", "N", "N", "N", "Si", "Si", "Si", "Si", "Si", "Si", "Si", "Si", "N", "N", "N", "N", "N", "N", "N", "N", "N", "N", "N", "N", "Si", "Si", "Si", "Si", "Si", "Si", "Si", "Si", "N", "N", "N", "N", "N", "N", "N", "N", "N", "N", "Si", "Si", "Si", "Si", "Si", "Si", "Si", "Si", "N", "N", "N", "N", "N", "N", "N", "N", "N", "N", "Si", "Si", "Si", "Si", "Si", "Si", "Si", "Si", "N", "N", "N", "N", "N", "N", "N", "N", "N", "N", "N", "N", "Si", "Si", "Si", "Si", "Si", "Si", "Si", "Si", "N", "N", "N", "N", "N", "N", "N", "N", "N", "N", "Si", "Si", "Si", "Si", "Al", "Al", "Al", "Al", "Al", "Al", "Al", "Al", "Al", "Al", "Al", "Al", "Al", "Al", "Al", "Al", "Al", "Al", "Al", "Al", "Al", "Al", "Al", "Al", "Al", "Al", "Al", "Al", "Al", "Al", "Al", "Al", "Al", "Al", "Al", "Al", "Al", "Al", "Al", "Al", "Al", "Al", "Al", "Al", "Al", "Al", "Al", "Al"], "positions_angstrom": [[-2.397, 2.64, 6.534], [-10.139, 2.64, 6.534], [-4.316, 4.49, 6.71], [-12.058, 4.49, 6.71], [-6.486, 2.674, 5.5], [-14.228, 2.674, 5.5], [-5.366, 0.078, 5.989], [-13.108, 0.078, 5.989], [-3.924, 2.968, 5.928], [-11.666, 2.968, 5.928], [-1.309, 1.409, 6.053], [-9.051, 1.409, 6.053], [-1.311, 3.94, 6.152], [-9.053, 3.94, 6.152], [-0.106, 2.694, 6.346], [-7.848, 2.694, 6.346], [-1.415, 5.501, 6.854], [-9.157, 5.501, 6.854], [-6.213, 0.022, 7.577], [-13.955, 0.022, 7.577], [-5.227, 1.82, 6.013], [-12.969, 1.82, 6.013], [-3.04, 5.444, 7.486], [-10.782, 5.444, 7.486], [-5.354, 4.26, 8.086], [-13.096, 4.26, 8.086], [-0.1, 5.583, 8.052], [-7.843, 5.583, 8.052], [-15.394, 2.735, 8.14], [-7.652, 2.735, 8.14], [-5.274, 1.491, 8.033], [-13.016, 1.491, 8.033], [-2.644, 2.432, 8.268], [-10.386, 2.432, 8.268], [-3.626, 1.061, 8.594], [-11.368, 1.061, 8.594], [-6.079, 2.876, 8.725], [-13.822, 2.876, 8.725], [-1.23, 2.677, 9.21], [-8.972, 2.677, 9.21], [-0.337, 5.523, 9.775], [-8.079, 5.523, 9.775], [-1.194, 1.302, 10.279], [-8.936, 1.302, 10.279], [-1.208, 4.09, 10.213], [-8.95, 4.09, 10.213], [-3.872, 0.802, 10.279], [-11.614, 0.802, 10.279], [-6.017, 2.644, 10.432], [-13.76, 2.644, 10.432], [-6.566, 5.425, 10.652], [-14.308, 5.425, 10.652], [-5.442, 1.1, 10.974], [-13.184, 1.1, 10.974], [-2.522, 1.1, 11.358], [-10.264, 1.1, 11.358], [-6.393, 3.907, 11.523], [-14.135, 3.907, 11.523], [-1.584, 3.883, 11.899], [-9.325, 3.881, 11.901], [-2.733, 2.614, 12.207], [-10.475, 2.614, 12.208], [-2.21, 5.413, 12.444], [-9.95, 5.409, 12.449], [-15.488, 3.59, 12.55], [-7.744, 3.584, 12.552], [-5.084, 1.315, 12.654], [-12.826, 1.324, 12.655], [-5.118, 4.123, 12.683], [-12.865, 4.125, 12.689], [-4.208, 2.74, 13.142], [-11.945, 2.746, 13.152], [-5.185, 5.544, 13.662], [-12.93, 5.554, 13.659], [-2.235, 5.556, 14.162], [-9.98, 5.534, 14.173], [-7.537, 3.9, 14.243], [-15.276, 3.918, 14.236], [-6.728, 5.442, 14.436], [-14.473, 5.459, 14.439], [-1.439, 4.134, 14.739], [-9.182, 4.107, 14.754], [-3.845, 5.585, 14.741], [-11.596, 5.585, 14.737], [-3.925, 2.772, 14.869], [-11.662, 2.788, 14.885], [-1.418, 1.342, 14.717], [-9.16, 1.323, 14.725], [-6.756, 2.644, 15.165], [-14.501, 2.663, 15.16], [-7.544, 1.095, 15.28], [-15.288, 1.115, 15.28], [-2.256, 2.736, 15.338], [-9.992, 2.708, 15.38], [-5.257, 2.796, 16.056], [-13.007, 2.824, 16.058], [-4.084, 5.602, 16.438], [-11.843, 5.597, 16.432], [-5.121, 1.285, 16.941], [-12.845, 1.313, 16.924], [-5.22, 4.341, 16.884], [-13.008, 4.368, 16.912], [0.01, 0.608, 16.945], [-7.726, 0.552, 16.93], [-2.073, 2.599, 17.045], [-9.824, 2.49, 17.091], [-2.667, 5.51, 17.369], [-10.416, 5.392, 17.316], [-1.487, 1.113, 17.706], [-9.243, 0.965, 17.691], [-6.236, 5.666, 17.619], [-13.973, 5.753, 17.645], [-14.037, 2.977, 20.399], [-14.018, 5.786, 20.142], [-16.457, 4.402, 20.393], [-17.657, 3.975, 18.178], [-16.576, 7.2, 20.172], [-19.22, 6.209, 20.347], [-21.677, 4.934, 20.028], [-24.108, 3.537, 20.383], [-21.614, 7.756, 20.376], [-24.148, 6.375, 20.159], [-11.61, 4.291, 20.425], [-10.167, 9.458, 18.224], [-12.353, 3.073, 22.622], [-12.346, 5.965, 22.434], [-14.866, 4.506, 22.58], [-17.53, 3.113, 22.504], [-14.968, 7.276, 22.536], [-17.513, 5.931, 22.487], [-20.074, 4.625, 22.419], [-22.61, 3.293, 22.629], [-20.05, 7.468, 22.604], [-22.612, 6.072, 22.462], [-25.248, 4.746, 22.5], [-25.265, 7.514, 22.423], [-10.635, 3.193, 24.813], [-10.635, 6.0, 24.813], [-13.216, 4.597, 24.813], [-15.796, 3.193, 24.813], [-13.216, 7.404, 24.813], [-15.796, 6.0, 24.813], [-18.377, 4.597, 24.813], [-20.958, 3.193, 24.813], [-18.377, 7.404, 24.813], [-20.958, 6.0, 24.813], [-23.539, 4.597, 24.813], [-23.539, 7.404, 24.813], [-14.076, 3.193, 27.117], [-14.076, 6.0, 27.117], [-16.657, 4.597, 27.117], [-19.237, 3.193, 27.117], [-16.657, 7.404, 27.117], [-19.237, 6.0, 27.117], [-21.818, 4.597, 27.117], [-24.399, 3.193, 27.117], [-21.818, 7.404, 27.117], [-24.399, 6.0, 27.117], [-11.495, 4.597, 27.117], [-11.495, 7.404, 27.117]]}, "notes_on_the_results": {"warnings": ["The first layer's atoms have moved sideways against one another by 0.8 Å in rms, so that layer has turned or rearranged under the rest of the film, and the results are for that structure.", "The first layer has been pulled out of shape. For 2 of its 12 Al, the nearest atom of the film's other layers is 4.39 to 4.41 Å away, against 2.83 Å as it was laid. Parting the film just behind that layer wasn't calculated.", "The film lies on a reconstruction that, when bare, is 0.28 J/m² above the other. The work to part assumes that the face has time to rebuild as it's bared, and would be 2.33 J/m² if it hadn't. A film that is laid cold may stay on the lower reconstruction, where it takes 1.09 J/m² to part.", "The face's reconstructions come from short searches, so the film or the bare face may prefer yet another.", "To fit the cell, the film's area is enlarged by over 5%. The metal's surface energy is that strained film's. The comparison with measurements used unstrained ones, so it doesn't test this one.", "The work to part, the contact angle and any cap on the work of adhesion are the strained film's too. A thick film or a drop would shed the strain, and its values would need a less strained cell.", "In every placing that PET-MAD tried, some atom left its layer, so this interface is not abrupt.", "By PET-MAD's energies of known phases, these two would react, by 0.36 eV an atom. This is their contact before any new phase has grown."], "why_null": "work_to_part_by_PET_MAD_J_per_m2 and given_back_as_sides_relax_J_per_m2 weren't calculated for the slabs that give the work to part."}, "run_times": ["search of a film's placings with PET-MAD (160 atoms): 323 s on 16 vCPUs (AMD EPYC).", "r²SCAN+rVV10 relaxation of a slab, 6 runs (48 to 160 atoms): 76 to 1,215 s each on 16 vCPUs (Intel Xeon).", "r²SCAN+rVV10 single point of a bare slab, 2 runs (112 atoms): 75 to 121 s each on 16 vCPUs (Intel Xeon).", "r²SCAN+rVV10 single point of a bare film in the DFT code, 2 runs (48 atoms): 26 to 28 s each on 16 vCPUs (Intel Xeon).", "r²SCAN+rVV10 single point of a joined cell, 2 runs (160 atoms): 74 to 92 s each on 16 vCPUs (Intel Xeon).", "r²SCAN+rVV10 single point of a crystal (28 atoms): 23 s on 16 vCPUs (Intel Xeon).", "HSE06 single point of a crystal (28 atoms): 81 s on 16 vCPUs (Intel Xeon).", "search of a film's placings with PET-MAD (160 atoms): 99 s on 16 vCPUs (Intel Xeon).", "r²SCAN+rVV10 relaxation of a joined cell (160 atoms): 403 s on 16 vCPUs (Intel Xeon).", "r²SCAN+rVV10 relaxation of a bare slab, 2 runs (112 atoms): 218 to 1,060 s each on 16 vCPUs (Intel Xeon).", "r²SCAN+rVV10 relaxation of a bare film in the DFT code, 2 runs (48 atoms): 154 to 208 s each on 16 vCPUs (Intel Xeon).", "r²SCAN+rVV10 relaxation of a metal's crystal and slab, 4 runs (8 atoms): 9 to 33 s each on 16 vCPUs (AMD EPYC, Intel Xeon)."]}